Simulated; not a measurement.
{"formula": "BaSrGa4O8", "space_group": "Imm2", "property": "Seebeck coefficient against doping and temperature", "of": {"carriers": "holes"}, "method": {"name": "Boltzmann equation at a constant relaxation time, on HSE06's bands with spin–orbit coupling, as our own script fitted them to its levels and r²SCAN's", "program": "The DFT code and BoltzTraP2 26.3.1", "known_error": "In our only tests with gaps over 1 eV in r²SCAN, on three oxides and TiCoSb, whose gaps reach 2.2 eV, it fell short of all 14 measured coefficients, typically by a third."}, "notes": ["BoltzTraP2 interpolated the bands from 106 k-points that symmetry leaves distinct, and misses further points near the edges by about 2 meV.", "Each mass is that of one parabolic band with as many holes and the same conductivity or Seebeck coefficient.", "The values without an axis are for grains of all orientations side by side.", "While one sign of carrier conducts, the coefficient depends on how the relaxation time changes with energy, and not on its length. The second set of values has scattering in proportion to the density of states, which in doped crystals missed measurements by more, nearly always falling short, and sometimes had the wrong sign.", "Doping only moves the Fermi level in the static crystal's bands, which is crude at 10²¹ per cm³. Phonon drag and polarons are left out, and whether the crystal can be so doped or so heated isn't calculated.", "The remaining notes are on the crystal's structure and ground state.", "The gap in r²SCAN is typically 20 to 30% too narrow, by our tests."], "caution": "Some of these results are doubtful; see the notes after them.", "values": {"net_doping_per_cm3": [1e+18, 1e+19, 1e+20, 1e+21], "seebeck_coefficient_microvolt_per_K": {"300 K": [710, 512, 320, 158], "600 K": [827, 629, 431, 239], "900 K": [875, 677, 479, 282]}, "seebeck_coefficient_with_scattering_by_density_of_states_microvolt_per_K": {"300 K": [612, 414, 220, 48], "600 K": [738, 540, 342, 151], "900 K": [805, 607, 409, 214]}, "seebeck_coefficient_by_axis_microvolt_per_K": {"a": {"300 K": [671, 473, 280, 116], "600 K": [798, 600, 402, 212], "900 K": [857, 658, 460, 265]}, "b": {"300 K": [762, 564, 368, 191], "600 K": [852, 654, 456, 260], "900 K": [893, 695, 497, 299]}, "c": {"300 K": [760, 562, 367, 192], "600 K": [846, 647, 449, 253], "900 K": [882, 684, 485, 287]}}, "conductivity_over_relaxation_time_1e18_per_ohm_m_s": {"300 K": [0.0059, 0.059, 0.57, 4.3], "600 K": [0.0027, 0.027, 0.26, 2.4], "900 K": [0.0018, 0.018, 0.17, 1.7]}, "conductivity_over_relaxation_time_by_axis_1e18_per_ohm_m_s": {"a": {"300 K": [0.01, 0.1, 0.93, 5.8], "600 K": [0.0034, 0.034, 0.33, 2.8], "900 K": [0.002, 0.02, 0.2, 1.8]}, "b": {"300 K": [0.0031, 0.031, 0.3, 2.8], "600 K": [0.0019, 0.019, 0.18, 1.7], "900 K": [0.0014, 0.013, 0.13, 1.3]}, "c": {"300 K": [0.0047, 0.047, 0.47, 4.3], "600 K": [0.0028, 0.028, 0.28, 2.6], "900 K": [0.0019, 0.019, 0.19, 1.8]}}, "fermi_level_below_the_valence_band_top_eV": {"300 K": [-0.15, -0.09, -0.03, 0.04], "600 K": [-0.39, -0.27, -0.15, -0.02], "900 K": [-0.64, -0.47, -0.29, -0.1]}, "conductivity_mass_in_electron_masses": {"300 K": [4.7, 4.8, 5.0, 6.5], "600 K": [11, 11, 11, 12], "900 K": [16, 16, 16, 17]}, "seebeck_mass_in_electron_masses": {"300 K": [5.4, 5.4, 5.5, 6.6], "600 K": [6.6, 6.6, 6.6, 6.7], "900 K": [6.4, 6.4, 6.4, 6.3]}, "highest_power_factor_over_relaxation_time_1e10_W_per_m_K2_s": {"300 K": 11, "600 K": 14, "900 K": 13}, "doping_at_that_power_factor_per_cm3": {"300 K": 1e+21, "600 K": 1e+21, "900 K": 1e+21}, "seebeck_coefficient_at_that_power_factor_microvolt_per_K": {"300 K": 158, "600 K": 239, "900 K": 282}, "gap_of_these_bands_eV": 4.93}, "structure": {"cell": {"a": 8.446, "b": 9.281, "c": 5.239}, "sites": [["Ba", "2a", 0, 0, 0], ["Sr", "2b", 0, 0.5, 0.4354], ["Ga", "8e", 0.2068, 0.3324, 0.9613], ["O", "4c", 0.2026, 0, 0.5822], ["O", "4d", 0, 0.3223, 0.0701], ["O", "8e", 0.2131, 0.3319, 0.6098]], "relaxed_in": "r²SCAN", "starting_structure": "a calculated one, made by putting other elements into a structure from the Materials Project or the Crystallography Open Database and relaxing it with the learned potential PET-OMat"}, "ground_state": {"method": "r²SCAN", "program": "dft", "energy_above_hull_meV_per_atom": 0, "magnetic_order": "none"}, "notes_on_the_results": {"notes": ["The bands are r²SCAN's, corrected by a fit to HSE06's own levels at 40 k-points. Near the edges the fit misses a point that is left out of it by about 3 meV, on average.", "The bands have a gap of 4.93 eV, against a gap of 3.86 eV in r²SCAN with spin–orbit coupling.", "Within 0.3 eV of their top, the valence bands have maxima at Γ (one valley), at Γ (one valley, 0.05 eV lower), at a point near k = (0.31, 0.36, 0.5) (2 valleys, in one spin–orbit branch, 0.08 eV lower), at Γ (one valley, 0.08 eV lower) and further off at other points. Here k is in the reciprocal axes of the conventional cell. Valleys with a barrier of under 15 meV between them count as one. Where the coupling parts the spins, a valley that is named for a point may lie beside it.", "The highest power factor is sought among the dopings of 10¹⁷ to 10²¹ per cm³ that give the coefficient the carriers' own sign, and leave the Fermi level within 0.5 eV of the gap. At 300, 600 and 900 K it is still rising at one of those limits."]}, "run_times": {"this_property": ["r²SCAN+SOC single point with band energies, 4 runs (14 atoms, 45 k-points): from 13 s (bands at 10 k-points) to 26 s (bands at 63 k-points) on 16 vCPUs (AMD EPYC), summing to 81 s.", "Gaussian-process model of a hybrid's correction to the bands, 3 runs: 1 s each on 4 vCPUs (AMD EPYC), summing to 3 s.", "HSE06+SOC single point with band energies, 2 runs (14 atoms, 24 k-points, light settings): 3.0 min (bands at 18 k-points) and 3.4 min (bands at 12 k-points) on 16 vCPUs (AMD EPYC).", "BoltzTraP2, band interpolation and Boltzmann transport (14 atoms, 24 bands, 106 irreducible k-points): 7 s on 4 vCPUs (AMD EPYC).", "BoltzTraP2, band interpolation and search for valleys (14 atoms, 24 bands, 106 irreducible k-points): 4 s on 4 vCPUs (AMD EPYC).", "Together these used 2.1 vCPU-hours."]}}